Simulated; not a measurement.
{"formula": "Gd2H2IBr3", "space_group": "P3m1", "property": "altermagnetism and spin splitting", "method": {"name": "r²SCAN+rVV10", "program": "dft", "known_error": "Its classing of a given order agreed with a second analysis for all 137 antiferromagnets in our tests, so it is as sure as the calculated order and structure."}, "notes": ["These values belong to the calculated collinear order, which may well not be the real one, and another order would have others.", "The values leave out spin–orbit coupling.", "The remaining notes are on the crystal's structure and ground state.", "The gap of a halide in r²SCAN+rVV10 is typically 25 to 35% too narrow, by our tests.", "With spin–orbit coupling a gap in r²SCAN+rVV10 is usually too narrow, so it needn't be nearer the real one than the gap without.", "r²SCAN+rVV10 can choose the wrong magnetic order, or give one to a crystal that really has none."], "structure": {"cell": {"a": 3.906, "c": 14.34}, "sites": [["Gd", "1a", 0, 0, 0], ["Gd", "1a", 0, 0, 0.4834], ["H", "1b", "1/3", "2/3", 0.4836], ["H", "1c", "2/3", "1/3", 0.9974], ["I", "1b", "1/3", "2/3", 0.8489], ["Br", "1b", "1/3", "2/3", 0.1322], ["Br", "1c", "2/3", "1/3", 0.3508], ["Br", "1c", "2/3", "1/3", 0.6164]], "relaxed_in": "r²SCAN+rVV10", "starting_structure": "a calculated one from the Open Quantum Materials Database"}, "values": {"is_altermagnet": false, "largest_spin_moment_within_a_sphere_μB": 6.87}, "ground_state": {"method": "r²SCAN+rVV10", "program": "dft", "energy_above_hull_meV_per_atom": 4, "magnetic_order": "antiferromagnetic"}, "notes_on_the_results": {"notes": ["In the calculated order, spins are opposed in 2/3 of the Gd1–Gd1 pairs at 3.91 Å and in 2/3 of the Gd2–Gd2 pairs at 3.91 Å. An element's sites are numbered as they come in the structure. The real crystal's pattern can be another.", "It isn't an altermagnet, since a translation takes one spin's atoms to the other's, which makes the two spins' bands the same at every k-point. None of the orders that were searched is one."]}}